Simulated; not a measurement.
{"formula": "In2TeSe", "space_group": "I4_1/amd", "property": "relaxed structure and formation energy", "method": {"name": "r²SCAN+rVV10", "program": "dft"}, "notes": ["A learned potential took the relaxation's first steps, and DFT finished it. No distortion of lower symmetry was looked for, except any that an order of spins or orbitals brings, so the crystal may be unstable against one.", "The values with spin–orbit coupling rest on a further run, with no atom moved. All the others leave it out.", "The hull is built from a list of measured and predicted phases of these elements, in the same method. Most of those were relaxed by a learned potential and then loosely by DFT, which in a few left the potential's cell as it was.", "The states at the Fermi level are averaged over about 0.1 eV.", "The formation energy is relative to fcc In, trigonal Te and trigonal Se.", "Our list of phases has no other structure of this formula, so none was compared."], "structure": {"origin_choice": 2, "cell": {"a": 6.04, "c": 11.969}, "sites": [["In", "8e", 0, 0.25, 0.1353], ["Te", "4a", 0, 0.75, 0.125], ["Se", "4b", 0, 0.25, 0.375]], "relaxed_in": "r²SCAN+rVV10", "before_relaxation": {"source": "a calculated one from the Alexandria database", "space_group": "Fddd", "origin_choice": 2, "cell": {"a": 8.624, "b": 8.695, "c": 12.146}, "sites": [["In", "16g", 0.125, 0.125, 0.3854], ["Te", "8a", 0.125, 0.125, 0.125], ["Se", "8b", 0.125, 0.125, 0.625]]}}, "values": {"formation_energy_eV_per_atom": -0.461, "energy_above_hull_meV_per_atom": 85, "cohesive_energy_eV_per_atom": 3.09, "band_gap_eV": 0.0, "states_at_fermi_level_per_eV_per_atom": 0.45, "unenhanced_sommerfeld_coefficient_mJ_per_K2_per_mol_of_atoms": 1.06, "density_g_per_cm3": 6.63, "volume_Å3_per_atom": 27.29, "magnetic_order": "none", "formation_energy_with_spin_orbit_eV_per_atom": -0.456, "band_gap_with_spin_orbit_eV": 0.0, "states_at_fermi_level_with_spin_orbit_per_eV_per_atom": 0.45, "dimensions_of_bonding": 3, "is_polar": false, "nearest_neighbours_Å": {"In–Se": 2.87, "In–Te": 3.02}, "neighbours": {"In": "3 Se (1 at 2.87 and 2 at 3.02 Å) and 3 Te (2 at 3.02 and 1 at 3.12 Å) [InSe₃Te₃ octahedron]", "Te": "6 In (4 at 3.02 and 2 at 3.12 Å)", "Se": "6 In (2 at 2.87 and 4 at 3.02 Å)"}, "lowest_mixture_of_other_formulas": [{"formula": "InSe", "space_group": "R3m", "share_of_atoms": 0.5, "formation_energy_eV_per_atom": -0.654, "structure_is_from": "the Materials Project"}, {"formula": "InTe", "space_group": "R3m", "share_of_atoms": 0.5, "formation_energy_eV_per_atom": -0.439, "structure_is_by_analogy": true}], "energy_above_that_mixture_meV_per_atom": 85}, "notes_on_the_results": {"notes": ["The crystal's relaxation began in space group Fddd with 8 atoms in the primitive cell, and ended within 0.03 Å of the higher symmetry of space group I4_1/amd.", "Through its 3 Te and 3 Se, In shares edges with 12 In, and corners with 6 In (In–Se/Te–In 175 to 180°).", "No moments survive from a start with parallel spins."], "on_the_method": {"known_error": "On compounds with a large volume per atom in our tests, it missed measured formation enthalpies by 0.06 eV per atom and volumes by 1.7% on average. Its competing phases and elements may have used any of our builds. Put on one zero, their energies agreed within 0.13 meV per atom in nine of ten, but about one magnetic run in fifty ended in another state."}}, "run_times": {"relaxation_and_ground_state": ["The learned potential PET-MAD, first guess at the structure, which DFT may not use (8 atoms): 14 s on 4 vCPUs (AMD EPYC).", "r²SCAN+rVV10 single point, 3 runs (8 atoms): from 7 s (144 k-points, light settings) to 10 s (45 k-points, spin-polarised) on 4 vCPUs (AMD EPYC), summing to 26 s.", "r²SCAN+rVV10 relaxation, 2 runs (8 atoms, 5 steps): 10 s (180 k-points) and 16 s (432 k-points) on 16 vCPUs (AMD EPYC).", "r²SCAN+rVV10 single point with band energies (8 atoms, 200 k-points, bands at 112 k-points): 9 s on 16 vCPUs (AMD EPYC).", "r²SCAN+rVV10 single point with density of states (8 atoms, 5×5×5 k-mesh, 10×10×10 k-mesh for the density of states): 7 s on 16 vCPUs (AMD EPYC).", "r²SCAN+rVV10+SOC single point with density of states (8 atoms, 5×5×5 k-mesh, 10×10×10 k-mesh for the density of states): 20 s on 16 vCPUs (AMD EPYC).", "Together these used 19 vCPU-minutes."]}}